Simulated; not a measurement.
{"formula": "Mg2CrTa2O8", "space_group": "P-1", "property": "orbital make-up of the electronic states", "method": {"name": "r²SCAN+U (U = 1 eV on Cr), with Löwdin's projections of the states", "program": "our DFT code", "known_error": "In our tests on eleven compounds of Cr to Ni, VASP's U, which acts on other orbitals than our DFT code's, gave the d states 1 to 9 points more of the valence edge, in one made the lowest empty state another band's, and moved the d states' centre up by up to 0.4 eV and the anion's p down by up to 0.6 in the five where those were compared, while another choice of orbitals often changes a share by 10 to 60% of itself."}, "notes": ["Our DFT code projects the states on free atoms' orbitals, made orthogonal by Löwdin's method, and our own script averages over energy, so counts and shares are approximate.", "A shell's centre is the mean energy of the middle 80% of its filled states, over all its element's atoms, and its marks are the means around their 10% and 90% points. Its count includes its share of the bonds, so a formally empty shell has one too.", "What a shell has below the lowest energy that is counted, as in the 2s bands of N, O and F, is left out, so its count can be short.", "Energies are from the valence-band top, and states are counted down to −12 eV. A shell may have gaps between its marks, so its centre is a mean and needn't be a level. Weight in a distant band can pull a mark far out, and the centre too.", "The U lowers the filled states of the shell that it acts on and raises the empty ones, so these figures depend on its size.", "The shares of the highest filled and the lowest empty state are means over any states that are degenerate with them. Those within 0.3 eV can differ, since a flatter band nearby can outweigh that state.", "The rest of the states lies in shells that aren't named, such as most elements' outer s, or in no orbital, as between the atoms. Most metals' empty p shells aren't projected on, so their neighbours' counts and shares take in part of that weight.", "These states are calculated without spin–orbit coupling, which would split Ta 5d.", "The remaining notes are on the crystal's structure and ground state.", "In our tests on oxides, the gap in r²SCAN with a U missed measured ones by 0.5 eV on average, and was about as often too wide as too narrow.", "r²SCAN+U can choose the wrong magnetic order, or give one to a crystal that really has none."], "caution": "The crystal's structure or ground state is in some doubt; see the notes after the results.", "structure": {"cell": {"a": 5.139, "b": 6.006, "c": 9.937, "alpha": 104.87, "beta": 90.91, "gamma": 91.08}, "sites": [["Mg", "2i", 0.2444, 0.3703, 0.4575], ["Mg", "2i", 0.2527, 0.9142, 0.5452], ["Cr", "2i", 0.2512, 0.1453, 0.9976], ["Ta", "2i", 0.2401, 0.7943, 0.2372], ["Ta", "2i", 0.2644, 0.5321, 0.7645], ["O", "2i", 0.0476, 0.2013, 0.6226], ["O", "2i", 0.0648, 0.4916, 0.1487], ["O", "2i", 0.0858, 0.9503, 0.1194], ["O", "2i", 0.1234, 0.6553, 0.6166], ["O", "2i", 0.379, 0.0535, 0.3841], ["O", "2i", 0.429, 0.782, 0.8795], ["O", "2i", 0.4262, 0.2915, 0.8518], ["O", "2i", 0.4494, 0.5915, 0.3738]], "relaxed_in": "r²SCAN+U (U = 1 eV on Cr)", "starting_structure": "a calculated one from the Materials Project"}, "values": {"filled_shells": {"Cr 3d": {"electrons_per_atom": 4.3, "centre_eV": -1.84, "lower_mark_eV": -5.9, "upper_mark_eV": -0.1}, "Ta 5d": {"electrons_per_atom": 2.4, "centre_eV": -6.44, "lower_mark_eV": -7.6, "upper_mark_eV": -4.2}, "O 2p": {"electrons_per_atom": 5.1, "centre_eV": -5.15, "lower_mark_eV": -7.3, "upper_mark_eV": -3.5}}, "shares_within_0.3_eV_of_the_valence_band_top_percent": {"Cr 3d": 74, "O 2p": 12, "Ta 5d": 7, "the rest": 7}, "shares_within_0.3_eV_of_the_conduction_band_bottom_percent": {"Ta 5d": 49, "Cr 3d": 34, "O 2p": 10, "the rest": 7}, "shares_of_the_highest_filled_state_percent": {"Cr 3d": 74, "O 2p": 12, "Ta 5d": 7, "the rest": 8}, "shares_of_the_lowest_empty_state_percent": {"Ta 5d": 47, "Cr 3d": 40, "O 2p": 7, "the rest": 6}}, "ground_state": {"method": "r²SCAN+U", "program": "our DFT code", "energy_above_hull_meV_per_atom": 63, "magnetic_order": "antiferromagnetic"}, "notes_on_the_results": {"notes": ["The remaining notes are on the crystal's structure and ground state.", "The lowest calculated mixture of competing phases rests on the fitted energy of Cr, with which that metal's compounds are usually off by 0.1 eV for each of its atoms, and seldom by over 0.3. Alloys and other metal-rich compounds of Cr are left out in r²SCAN+U, and one of them might lower the mixture.", "The electrons with a U may settle in several states, and this is the lowest that a search found in this cell."]}, "run_times": {"this_property": ["Our DFT code, r²SCAN+U single point with density of states (26 atoms, 75 k-points, 660-point k-mesh for the density of states, spin-polarised): 5.6 min on 16 vCPUs (AMD EPYC)."]}}